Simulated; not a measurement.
{"material": "AlN with In on 16.7% of the cation sites, as a (0001) film at -1% biaxial strain", "series": ["AlN with 8 X on cation sites, in a cell of 48 formula units, as a film at -1% strain: the element X changes", "AlN with n In on cation sites, in a cell of 48 formula units, as a film at -1% strain: the number n changes", "AlN with 8 In on cation sites, in a cell of 48 formula units, as a film: the strain changes"], "method": "Plane-wave PAW DFT in our DFT code, with static nuclei, in a neutral periodic cell of 48 formula units, Al40In8N48. Structures were searched with the learned potential PET-MAD, which also proposed the steps, and relaxed on r²SCAN+rVV10's forces at the k-point (¼, ¼, ¼). Values in r²SCAN, PBEsol and LDA are each relaxed again in that functional, on its own lattice, and HSE06's are single points on the r²SCAN+rVV10 structures. Energies, gaps and charges are taken on four k-points that include Γ, after a search for lower electronic states, which also tries spin in the main method, and in the others if the gap is narrow. A gap is between the last filled and the first empty level there, a defect's included. The smooth cutoff is centred at 570 eV, or 510 eV in HSE06. The film is a bulk cell with no surfaces, whose plane is held at this strain from the same composition's stress-free wurtzite phase (positive is tensile). Its height is free. The cations are in one fixed quasi-random arrangement. Coordinations are Hoppe's effective ones, with their weighted bond lengths. The layered structure is the wurtzite's own cell, relaxed with each column's mean buckling held at zero, so it needn't be a minimum. Two cells' levels are lined up by the mean electrostatic potential at their N atoms. There is no vibrational, surface or interface energy.", "known_errors": ["The checks against measurements give mean differences, for r²SCAN+rVV10 unless another method is named. Our marks were set beforehand. A value's is in brackets, and changes between compositions or stresses have to be within 50% of their size, with 80% going the right way.", "The lattice constant a, against AlScN and GaScN films: 0.8% off on 13 values (mark 1%); the changes are 31% off; 9 of 9 go the right way. This met our marks.", "The ratio c/a, against AlScN, AlBN, GaScN and ZnMgO films: 0.9% off on 20 values (mark 1.5%); the changes are 33% off; 12 of 12 go the right way. This met our marks.", "The HSE06 gap, against AlScN, AlBN, AlYN and ZnMgO films: 12% off on 13 values (mark 10%); the changes are 39% off; 7 of 8 go the right way. This missed our marks.", "The dopant's share past which rock salt is lower than wurtzite, against where it first appears in films: 33% off on 4 values (mark 25%). This missed our marks. It's 49% against 35 to 40% in AlScN, 37% against 58% in ZnMgO, and 19% against 30% in AlCrN.", "Other dopants weren't checked, nor the effects of vacancies or strain.", "VASP's r²SCAN+rVV10 differs by 1% on 7 energies (of 339 meV per formula unit on average).", "In undoped crystals, on 33 energies (of 350 meV per formula unit on average), the differences from the RPA are 3% for r²SCAN+rVV10, 5% for r²SCAN, 9% for PBEsol, 6% for LDA and 4% for HSE06.", "A doped cell's stress-free phases are searched twice, the second time harder. So a lower form may remain.", "Another quasi-random arrangement of the dopants changed 36 energies between phases by 5% on average, and 27 meV per formula unit at most."], "energy_over_the_wurtzite_phase_meV_per_formula_unit": {"layered hexagonal (held flat)": {"r²SCAN+rVV10": 585.5, "r²SCAN": 582.8, "PBEsol": 549.7, "LDA": 569.4, "HSE06": 578.4, "methods_agree_on_the_sign": "yes"}}, "lowest_of_these": {"r²SCAN+rVV10": "wurtzite", "r²SCAN": "wurtzite", "PBEsol": "wurtzite", "LDA": "wurtzite", "HSE06": "wurtzite"}, "changes": {"from": "AlN with In on 16.7% of the cation sites, as a (0001) film at 0% biaxial strain", "the layered hexagonal (held flat) phase's energy over the wurtzite phase's, in meV per formula unit": {"r²SCAN+rVV10": 76.6, "r²SCAN": 73.0, "PBEsol": 75.7, "LDA": 79.8, "HSE06": 74.7, "methods_agree_on_the_sign": "yes"}, "the wurtzite phase's gap, in eV": {"r²SCAN+rVV10": 0.04, "r²SCAN": 0.05, "PBEsol": 0.04, "LDA": 0.04, "HSE06": 0.06, "methods_agree_on_the_sign": "yes"}, "the wurtzite phase's last filled and first empty levels, in eV": {"HSE06": [0.0, 0.05]}}, "phases": {"wurtzite": {"search": "PET-MAD relaxed 17 starts, of which 17 kept this phase, and r²SCAN+rVV10 refined 1.", "r²SCAN+rVV10": {"a_A": 3.14, "c_A": 5.13, "c_over_a": 1.634, "mean_u": 0.3777, "least_and_most_buckling_of_a_column_A": [0.42, 0.71], "volume_per_cation_site_A3": 21.91, "by_element": {"Al": {"coordination": 4.0, "bond_A": 1.89, "bader_charge_e": 2.5}, "In": {"coordination": 4.0, "bond_A": 2.105, "bader_charge_e": 1.55}, "N": {"coordination": 3.8, "bond_A": 1.908, "bader_charge_e": -2.34}}, "mean_stress_in_the_plane_GPa": -4.6}, "r²SCAN": {"a_A": 3.145, "c_A": 5.137}, "PBEsol": {"a_A": 3.147, "c_A": 5.143}, "LDA": {"a_A": 3.122, "c_A": 5.104}, "gap_eV": {"r²SCAN+rVV10": 3.46, "r²SCAN": 3.47, "PBEsol": 2.88, "LDA": 3.09, "HSE06": 4.26}}, "layered hexagonal (held flat)": {"r²SCAN+rVV10": {"a_A": 3.14, "c_A": 4.763, "c_over_a": 1.517, "mean_u": 0.5, "least_and_most_buckling_of_a_column_A": [0.0, 0.0], "volume_per_cation_site_A3": 20.34, "by_element": {"Al": {"coordination": 3.2, "bond_A": 1.796, "bader_charge_e": 2.52}, "In": {"coordination": 3.5, "bond_A": 2.023, "bader_charge_e": 1.63}, "N": {"coordination": 3.1, "bond_A": 1.813, "bader_charge_e": -2.37}}, "mean_stress_in_the_plane_GPa": -35.4}, "r²SCAN": {"a_A": 3.145, "c_A": 4.816}, "PBEsol": {"a_A": 3.147, "c_A": 4.751}, "LDA": {"a_A": 3.122, "c_A": 4.696}, "gap_eV": {"r²SCAN+rVV10": 3.02, "r²SCAN": 3.02, "PBEsol": 2.45, "LDA": 2.68, "HSE06": 3.75}, "last_filled_and_first_empty_levels'_shifts_from_the_wurtzite_phase_eV": {"HSE06": [0.98, 0.48]}}}, "r²SCAN+rVV10_structure_of_the_wurtzite_phase": {"cell_A": [[9.421, 0.0, 0.0], [0.0, 10.878, 0.0], [0.0, 0.0, 10.261]], "fractional_positions": {"Al": "0.0018 0.0006 0.9987; 0.1642 0.2479 0.9986; 0.9992 0.1631 0.2475; 0.1621 0.4110 0.2462; 0.9956 0.0006 0.4988; 0.1601 0.2500 0.4978; 0.9986 0.1661 0.7486; 0.1592 0.4106 0.7541; 0.0032 0.5019 0.9955; 0.1614 0.7526 0.0014; 0.0021 0.6711 0.2484; 0.1615 0.9214 0.2451; 0.9976 0.5006 0.5048; 0.1568 0.7551 0.4999; 0.9974 0.6672 0.7495; 0.1592 0.9205 0.7540; 0.3299 0.9996 0.9991; 0.4995 0.2497 0.0039; 0.3305 0.1695 0.2449; 0.5026 0.4068 0.2468; 0.5042 0.2465 0.4943; 0.3303 0.1639 0.7526; 0.3293 0.4944 0.0073; 0.4997 0.7508 0.9976; 0.5004 0.9235 0.2518; 0.5071 0.7546 0.5072; 0.5020 0.9201 0.7510; 0.8344 0.2513 0.9943; 0.6691 0.1636 0.2536; 0.6727 0.9988 0.4995; 0.8343 0.2481 0.5042; 0.6685 0.1643 0.7449; 0.8378 0.4172 0.7505; 0.6668 0.5006 0.9971; 0.8396 0.7491 0.9953; 0.8392 0.9182 0.2529; 0.6722 0.4995 0.5074; 0.8361 0.7497 0.5047; 0.6736 0.6710 0.7510; 0.8378 0.9161 0.7455", "In": "0.3305 0.0018 0.4996; 0.5036 0.4078 0.7543; 0.3311 0.6692 0.2470; 0.3314 0.4959 0.4929; 0.3291 0.6726 0.7544; 0.6690 0.0005 0.0008; 0.8383 0.4139 0.2518; 0.6695 0.6710 0.2528", "N": "0.9986 0.0024 0.1850; 0.1617 0.2471 0.1846; 0.9967 0.1648 0.4368; 0.1436 0.4090 0.4296; 0.9989 0.0037 0.6854; 0.1646 0.2469 0.6874; 0.9994 0.1657 0.9352; 0.1651 0.4129 0.9400; 0.0163 0.5108 0.1795; 0.1510 0.7621 0.1829; 0.9978 0.6640 0.4373; 0.1476 0.9131 0.4288; 0.0017 0.5007 0.6914; 0.1463 0.7624 0.6839; 0.0027 0.6653 0.9342; 0.1651 0.9174 0.9399; 0.3316 0.0029 0.1901; 0.5031 0.2417 0.1893; 0.3307 0.1856 0.4292; 0.5218 0.4093 0.4334; 0.3295 0.9975 0.7060; 0.4980 0.2280 0.6778; 0.3332 0.1676 0.9407; 0.4977 0.4162 0.9583; 0.3328 0.4803 0.1931; 0.5018 0.7711 0.1763; 0.3332 0.6873 0.4558; 0.5162 0.9122 0.4353; 0.3164 0.4902 0.6960; 0.5165 0.7592 0.6896; 0.3299 0.6635 0.9636; 0.4849 0.9110 0.9325; 0.6706 0.9994 0.2069; 0.8332 0.2329 0.1794; 0.6713 0.1647 0.4401; 0.8344 0.4148 0.4584; 0.6707 0.9989 0.6892; 0.8338 0.2505 0.6903; 0.6649 0.1834 0.9285; 0.8359 0.4186 0.9389; 0.6535 0.4933 0.1775; 0.8497 0.7597 0.1802; 0.6689 0.6652 0.4585; 0.8351 0.9134 0.4407; 0.6815 0.5077 0.6908; 0.8365 0.7513 0.6894; 0.6683 0.6682 0.9388; 0.8505 0.9097 0.9291"}}, "run_times": ["one phase's search with PET-MAD, and its r²SCAN+rVV10 relaxations in our DFT code (96 atoms): 136 s on 4 vCPUs (AMD EPYC).", "one phase's search with PET-MAD, and its r²SCAN+rVV10 relaxations in our DFT code (96 atoms): 100 s on 8 vCPUs (AMD EPYC).", "one phase's r²SCAN+rVV10 relaxations in our DFT code as a clamped film, with starts and steps from PET-MAD (96 atoms): 173 s on 8 vCPUs (AMD EPYC).", "one route's r²SCAN+rVV10 relaxations and elastic bands in our DFT code, with starts and steps from PET-MAD (96 atoms): 704 s on 8 vCPUs (AMD EPYC).", "r²SCAN+rVV10 single points in our DFT code, with a search for lower electronic states and Bader charges (96 atoms): 498 s on 8 vCPUs (Intel Xeon).", "the phases, bands and saddle relaxed again in r²SCAN, in our DFT code, with steps from PET-MAD (96 atoms): 538 s on 8 vCPUs (Intel Xeon).", "r²SCAN single points in our DFT code, with a search for lower electronic states (96 atoms): 59 s on 8 vCPUs (AMD EPYC).", "the phases, bands and saddle relaxed again in PBEsol, in our DFT code, with steps from PET-MAD (96 atoms): 522 s on 8 vCPUs (Intel Xeon).", "PBEsol single points in our DFT code, with a search for lower electronic states (96 atoms): 125 s on 8 vCPUs (Intel Xeon).", "the phases, bands and saddle relaxed again in LDA, in our DFT code, with steps from PET-MAD (96 atoms): 394 s on 8 vCPUs (Intel Xeon).", "LDA single points in our DFT code, with a search for lower electronic states (96 atoms): 87 s on 8 vCPUs (Intel Xeon).", "HSE06 single points in our DFT code, with a search for lower electronic states (96 atoms): 891 s on 16 vCPUs (Intel Xeon)."]}